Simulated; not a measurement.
{"formula": "YbCuBi", "space_group": "P6_3mc", "property": "optical response and colour of a metal", "method": {"name": "r²SCAN", "program": "dft", "known_error": "In our tests on 21 metals, its reflectance near 633 nm missed the measured one by 4 percentage points in the median, but by 19 to 28 in copper, TiN and AuAl₂, and in an earlier test by 38 in VN."}, "notes": ["The spectrum is that of independent particles, without local fields or spin–orbit coupling. The free electrons' damping isn't calculated, but taken as 0.1 eV. The transitions between bands are smeared by 0.1 eV, and their lifetimes, which would smooth peaks and dips, are left out.", "A reflectance is a flat surface's at normal incidence, and the colour is that of its mirror reflection in daylight. They and ε are means over polarisations. The film is free-standing and has that mean ε, and the sunlight is AM1.5G. The sphere is far smaller than the wavelength, and a value for a range is a mean over photon energy.", "r²SCAN puts the filled d bands of Cu too high, so any transitions from them begin too low, in a true metal by some tenths of an eV. Correlation, which makes the electrons of a narrow f band heavier, is left out, so the real plasma energies are probably lower. r²SCAN misplaces the f levels of Yb, so the transitions from or to them are unreliable.", "The lowest plasmon is taken as the first energy at which ε₁ rises through zero with an ε₂ under 2, or under 5 if that zero is sharp. The strongest peak of energy loss can lie far higher. Over 8 eV ε₁ often grazes zero, so the plasmon can be many eV wide, and another zero could have counted. Its energy hasn't been tested against measurement.", "The remaining notes are on the crystal's structure and ground state.", "r²SCAN binds trivalent Yb too weakly, by about 0.6 eV for each Yb atom beyond its usual error, and divalent YbCl₂ by 0.4, in our tests against measurement."], "caution": "The crystal's structure or ground state is in some doubt; see the notes after the results.", "structure": {"cell": {"a": 4.609, "c": 7.54}, "sites": [["Yb", "2a", 0, 0, 0], ["Cu", "2b", "1/3", "2/3", 0.1768], ["Bi", "2b", "1/3", "2/3", 0.7681]], "relaxed_in": "r²SCAN", "starting_structure": "a calculated one from the Materials Project"}, "values": {"unscreened_plasma_energy_of_free_electrons_eV": 1.79, "least_unscreened_plasma_energy_over_polarisations_eV": 1.28, "polarisation_of_plasmon_and_onset": "across c", "lowest_plasmon_eV": 12.7, "interband_onset_eV": null, "reflectance_percent": {"450 nm": 58, "550 nm": 47, "633 nm": 42, "650 nm": 41}, "permittivity_at_633_nm": {"ε1": 15, "ε2": 12}, "interband_ε2": {"0.5 eV": 24, "0.75 eV": 19, "1 eV": 15, "1.25 eV": 13, "1.5 eV": 11, "2 eV": 12, "3 eV": 18, "5 eV": 10}, "colour_CIELAB": {"L*": 74, "a*": -3, "b*": -10, "C*": 11}, "sunlight_absorbed_by_an_opaque_piece_percent": 54, "daylight_through_a_10_nm_film_percent": 23, "width_of_hyperbolic_range_eV": 0.0, "absorption_of_a_small_sphere_in_water_um2_per_um3": {"400 to 700 nm": 8.4, "700 to 1350 nm": 4.5}, "mean_interband_ε2_from_800_to_2500_nm": 16}, "ground_state": {"method": "r²SCAN", "program": "dft", "energy_above_hull_meV_per_atom": 58, "magnetic_order": "none"}, "notes_on_the_results": {"notes": ["The free electrons' plasma energy is 1.79 eV (2.0 across c and 1.3 along c). The plasmon is given for light polarised across c, where the crystal conducts best. That polarisation's ε₁ first rises through zero at 0.29 eV, but with an ε₂ of 33 that is too damped to count as a plasmon. The lowest zero that is sharp, or has little loss, is the plasmon at 12.70 eV.", "Up to 8 eV, the mean ε₂ of the transitions between bands has local peaks of 25 at 0.6 eV and 31 at 2.6 eV. For light polarised across c, the ε₂ of the transitions between bands is already over 1 at 0.3 eV, the lowest energy that is looked at, so no onset is given. A clear window, in which it stays under 1 just above the plasmon, is looked for only where the plasmon lies under 5 eV.", "The absorption of a small sphere of it in water has no strong, clear peak between 0.5 and 5 eV, but rises to 52 μm² per μm³ by 5 eV. The sphere's plasmon needs ε₁ near −3.5 and a small ε₂.", "From 3.33 eV to 4.10 eV, ε₁ is negative for one polarisation and positive for another, and that is the widest of several such stretches. But to count as hyperbolic it has to be larger in size than ε₂ in both, and no such range is 0.05 eV wide. Within that stretch it comes nearest at 3.56 eV, where ε is 2.1 + 12i across c and −4.8 + 7.8i along c.", "The remaining notes are on the crystal's structure and ground state.", "Learned potentials relaxed some other structures of this formula and put them higher, and DFT didn't calculate them, so one may still be lower.", "r²SCAN puts ytterbium's filled 4f states too high, which often closes a gap. In that functional the crystal's electrons nearly fill whole bands, so the real one may well be a semiconductor.", "Spin–orbit coupling takes the ground state's density of states at the Fermi level from 0.18 to 1.28 per eV per atom. So large a change may come from a sharp peak, and is then unreliable."]}, "run_times": {"this_property": ["r²SCAN single point with independent-particle optics (6 atoms, 600 k-points, 50 empty bands): 43 min on 4 vCPUs (AMD EPYC)."]}}